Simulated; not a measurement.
{"formula": "C4H10BrNO", "space_group": "P2_1/c", "property": "orbital make-up of the electronic states", "method": {"name": "r²SCAN+rVV10, with Löwdin's projections of the states", "program": "our DFT code", "known_error": "In our tests on 61 crystals, our DFT code and VASP agreed within 0.05 eV on a centre and 1 point on a share nine times in ten, but another choice of orbitals often changes a share by 10 to 60% of itself, and typically moves a centre by 0.1 eV, or by 0.3 for an early metal's d and 0.7 for a metal's p."}, "notes": ["Our DFT code projects the states on free atoms' orbitals, made orthogonal by Löwdin's method, and our own script averages over energy, so counts and shares are approximate.", "A shell's centre is the mean energy of the middle 80% of its filled states, over all its element's atoms, and its marks are the means around their 10% and 90% points. Its count includes its share of the bonds, so a formally empty shell has one too.", "Energies are from the valence-band top, and states are counted down to −12 eV. A shell may have gaps between its marks, so its centre is a mean and needn't be a level. Weight in a distant band can pull a mark far out, and the centre too.", "The shares of the highest filled and the lowest empty state are means over any states that are degenerate with them. Those within 0.3 eV can differ, since a flatter band nearby can outweigh that state.", "The rest of the states lies in shells that aren't named, such as most elements' outer s, or in no orbital, as between the atoms.", "These states are calculated without spin–orbit coupling, which would split Br 4p.", "The remaining notes are on the crystal's structure and ground state.", "In a crystal of molecules, the gap in r²SCAN+rVV10 was typically 35 to 45% narrower than by G₀W₀ in our tests."], "caution": "Some of these results are doubtful; see the notes after them.", "values": {"filled_shells": {"C 2p": {"electrons_per_atom": 2.8, "centre_eV": -5.49, "lower_mark_eV": -8.8, "upper_mark_eV": -2.9}, "H 1s": {"electrons_per_atom": 0.7, "centre_eV": -5.68, "lower_mark_eV": -10.1, "upper_mark_eV": -2.6}, "O 2p": {"electrons_per_atom": 4.5, "centre_eV": -3.82, "lower_mark_eV": -8.8, "upper_mark_eV": -0.8}, "N 2p": {"electrons_per_atom": 3.6, "centre_eV": -7.55, "lower_mark_eV": -10.7, "upper_mark_eV": -3.8}, "Br 4p": {"electrons_per_atom": 5.7, "centre_eV": -0.44, "lower_mark_eV": -0.9, "upper_mark_eV": -0.1}}, "shares_within_0.3_eV_of_the_valence_band_top_percent": {"Br 4p": 89, "O 2p": 5, "C 2p": 3, "H 1s": 1, "N 2p": 1, "the rest": 1}, "shares_within_0.3_eV_of_the_conduction_band_bottom_percent": {"H 1s": 46, "C 2p": 16, "O 2p": 1, "Br 4p": 1, "N 2p": 1, "the rest": 36}, "shares_of_the_highest_filled_state_percent": {"Br 4p": 89, "O 2p": 5, "C 2p": 3, "H 1s": 1, "N 2p": 1, "the rest": 1}, "shares_of_the_lowest_empty_state_percent": {"H 1s": 47, "C 2p": 15, "O 2p": 1, "N 2p": 1, "the rest": 36}}, "structure": {"cell": {"a": 6.037, "b": 10.209, "c": 10.052, "beta": 100.67}, "sites": [["C", "4e", 0.1763, 0.2132, 0.2322], ["C", "4e", 0.1781, 0.527, 0.7079], ["C", "4e", 0.3109, 0.22, 0.1197], ["C", "4e", 0.3121, 0.5073, 0.5966], ["H", "4e", -0.0037, 0.2193, 0.1909], ["H", "4e", -0.0018, 0.531, 0.6663], ["H", "4e", 0.1068, 0.0766, 0.3717], ["H", "4e", 0.2241, 0.2096, 0.8069], ["H", "4e", 0.2289, 0.616, 0.7651], ["H", "4e", 0.269, 0.1893, 0.5637], ["H", "4e", 0.2732, 0.5864, 0.5231], ["H", "4e", 0.3815, 0.083, 0.3579], ["H", "4e", 0.4925, 0.2188, 0.1609], ["H", "4e", 0.4937, 0.5098, 0.6384], ["O", "4e", 0.2553, 0.1136, 0.0281], ["N", "4e", 0.2163, 0.0852, 0.304], ["Br", "4e", 0.2474, 0.6243, 0.0693]], "relaxed_in": "r²SCAN+rVV10", "starting_structure": "a measured one from the Crystallography Open Database"}, "ground_state": {"method": "r²SCAN+rVV10", "program": "our DFT code", "energy_above_hull_meV_per_atom": 153, "magnetic_order": "none"}, "notes_on_the_results": {"notes": ["What a shell has below the lowest energy that is counted, as in the 2s bands of N, O and F, is left out, so its count can be short. That limit may run through a band here, so the marks and centres of H 1s and N 2p may depend on it."]}, "run_times": {"this_property": ["Our DFT code, r²SCAN+rVV10 single point with density of states (68 atoms, 45 k-points, 360-point k-mesh for the density of states): 1.8 min on 16 vCPUs (AMD EPYC)."]}}